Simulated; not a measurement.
{"material": "amorphous La₀.₆Si₀.₄O₁.₇ on 4H-SiC", "family": "amorphous insulators on GaN and silicon carbide", "design": {"channel": "4H-SiC", "host": "La", "guest": "Si", "share": 0.4, "nitrogen": 0}, "what": "one periodic stack of amorphous La₀.₆Si₀.₄O₁.₇ and 4H-SiC(0001), with two interfaces", "formula": "La20C120H24O68Si133", "method": "Quenched from the melt with the learned potential PET-MAD, and partly relaxed in r²SCAN with the channel's inner planes held. The barriers use this stack's line-up, HSE06 edges for the channel, and dielectric-dependent PBE0 edges for the vibrating glass. The channel is two mirrored halves, whose backs are capped with hydrogen and face each other across a gap.", "check_against_measurements": {"summary": "Barriers for holes were compared with 18 photoemission values from three groups, mostly of simple oxides on GaN. A change of insulator within one group's values was 0.63 eV off, against 1.03 eV for predicting no change, but among the metal oxides alone it was hardly better than predicting no change. Barriers for electrons failed the same check (1.6 eV off, no better than no change), and oxynitrides, the interface's own dipole and the other properties are unchecked.", "properties": {"barrier for holes": {"bar": "missed, with an error in a change of 0.63 eV, where 0.5 was allowed and predicting no change gives 1.03", "least_change_taken_as_resolved": "0.65 eV"}}, "failed": {"barrier for electrons": "an error in a change of 1.63 eV, against a bar of 0.50 and 1.60 for predicting no change"}}, "known_limit": "Against 12 measured cases on GaN and SiC, ten of this method's conduction edges were within about 0.8 eV, as often high as low. MgO's was about 3 eV too low, and that of an oxide of Al and Ti 1.5 eV too high. So a change in the barrier for electrons between insulators was no better than predicting none.", "caveats": ["By our own rule, a cell is partly crystallised if its cations' strongest Bragg peak is over half a perfect crystal's. Glassy ones have 0.15 to 0.4 of it, and some lie between.", "The hybrid's gaps of these glasses can miss those of real films by about 2 eV either way. Silica's is 9.9 eV against a measured 8.9 (Afanas'ev and Stesmans, 2000), and MgO's barriers on GaN are 2.3 eV for holes and 0.1 for electrons, against a measured 1.2 and 2.8 (Supardan and colleagues, 2019)."], "quench_ps": 13.8, "partly_crystallised": false, "strongest_bragg_peak_of_the_cations": 0.252, "barriers_ev": {"electrons": 1.672, "holes": 1.703}, "r2scan_gap_at_one_k_point_ev": 1.607, "largest_force_left_ev_angstrom": 0.1, "structure_from_learned_potential": {"lattice_angstrom": [[9.228, 5.328, 0.0], [-9.228, 5.328, 0.0], [0.0, 0.0, 44.992]], "sites_fractional": [["Si", 0.0018, 0.5077, 0.6109], ["Si", 0.1686, 0.8396, 0.6087], ["Si", 0.9961, 0.9933, 0.61], ["Si", 0.1711, 0.3411, 0.6092], ["Si", 0.3322, 0.6703, 0.6063], ["Si", 0.336, 0.1704, 0.6081], ["Si", 0.5025, 0.5055, 0.6069], ["Si", 0.6665, 0.8369, 0.6095], ["Si", 0.5009, 0.005, 0.6093], ["Si", 0.6656, 0.3324, 0.6078], ["Si", 0.8265, 0.6643, 0.6106], ["Si", 0.8412, 0.1705, 0.6115], ["C", 0.1665, 0.6722, 0.595], ["C", 0.3347, 0.0038, 0.5944], ["C", 0.1648, 0.1675, 0.5974], ["C", 0.3344, 0.5029, 0.5936], ["C", 0.5002, 0.8383, 0.5954], ["C", 0.5011, 0.3369, 0.5944], ["C", 0.6671, 0.671, 0.5945], ["C", 0.8356, 0.002, 0.5959], ["C", 0.6709, 0.1677, 0.5958], ["C", 0.8318, 0.5005, 0.5959], ["C", 0.9975, 0.8305, 0.5956], ["C", 0.0041, 0.3399, 0.5964], ["Si", 0.1661, 0.6675, 0.553], ["Si", 0.3336, 0.0004, 0.5528], ["Si", 0.1657, 0.1666, 0.5536], ["Si", 0.3331, 0.5002, 0.5522], ["Si", 0.5003, 0.8347, 0.5531], ["Si", 0.5004, 0.334, 0.5526], ["Si", 0.6672, 0.6676, 0.5529], ["Si", 0.8339, 0.0004, 0.5536], ["Si", 0.6679, 0.1666, 0.5534], ["Si", 0.8331, 0.5, 0.5535], ["Si", 0.999, 0.8324, 0.5533], ["Si", 0.0006, 0.3346, 0.5538], ["C", 0.1667, 0.5, 0.5393], ["C", 0.3333, 0.8333, 0.5393], ["C", 0.1667, 1.0, 0.5393], ["C", 0.3333, 0.3333, 0.5393], ["C", 0.5, 0.6667, 0.5393], ["C", 0.5, 0.1667, 0.5393], ["C", 0.6667, 0.5, 0.5393], ["C", 0.8333, 0.8333, 0.5393], ["C", 0.6667, 1.0, 0.5393], ["C", 0.8333, 0.3333, 0.5393], ["C", 0.0, 0.6667, 0.5393], ["C", 0.0, 0.1667, 0.5393], ["Si", 0.1667, 0.5, 0.4972], ["Si", 0.3333, 0.8333, 0.4972], ["Si", 0.1667, 1.0, 0.4972], ["Si", 0.3333, 0.3333, 0.4972], ["Si", 0.5, 0.6667, 0.4972], ["Si", 0.5, 0.1667, 0.4972], ["Si", 0.6667, 0.5, 0.4972], ["Si", 0.8333, 0.8333, 0.4972], ["Si", 0.6667, 1.0, 0.4972], ["Si", 0.8333, 0.3333, 0.4972], ["Si", 0.0, 0.6667, 0.4972], ["Si", 0.0, 0.1667, 0.4972], ["C", 0.1667, 0.6667, 0.4831], ["C", 0.3333, 0.0, 0.4831], ["C", 0.1667, 0.1667, 0.4831], ["C", 0.3333, 0.5, 0.4831], ["C", 0.5, 0.8333, 0.4831], ["C", 0.5, 0.3333, 0.4831], ["C", 0.6667, 0.6667, 0.4831], ["C", 0.8333, 0.0, 0.4831], ["C", 0.6667, 0.1667, 0.4831], ["C", 0.8333, 0.5, 0.4831], ["C", 0.0, 0.8333, 0.4831], ["C", 0.0, 0.3333, 0.4831], ["Si", 0.1667, 0.6667, 0.4412], ["Si", 0.3333, 0.0, 0.4412], ["Si", 0.1667, 0.1667, 0.4412], ["Si", 0.3333, 0.5, 0.4412], ["Si", 0.5, 0.8333, 0.4412], ["Si", 0.5, 0.3333, 0.4412], ["Si", 0.6667, 0.6667, 0.4412], ["Si", 0.8333, 0.0, 0.4412], ["Si", 0.6667, 0.1667, 0.4412], ["Si", 0.8333, 0.5, 0.4412], ["Si", 0.0, 0.8333, 0.4412], ["Si", 0.0, 0.3333, 0.4412], ["C", 1.0, 0.5, 0.4273], ["C", 0.1667, 0.8333, 0.4273], ["C", 0.0, 0.0, 0.4273], ["C", 0.1667, 0.3333, 0.4273], ["C", 0.3333, 0.6667, 0.4273], ["C", 0.3333, 0.1667, 0.4273], ["C", 0.5, 0.5, 0.4273], ["C", 0.6667, 0.8333, 0.4273], ["C", 0.5, 1.0, 0.4273], ["C", 0.6667, 0.3333, 0.4273], ["C", 0.8333, 0.6667, 0.4273], ["C", 0.8333, 0.1667, 0.4273], ["Si", 1.0, 0.5, 0.3852], ["Si", 0.1667, 0.8333, 0.3852], ["Si", 0.0, 0.0, 0.3852], ["Si", 0.1667, 0.3333, 0.3852], ["Si", 0.3333, 0.6667, 0.3852], ["Si", 0.3333, 0.1667, 0.3852], ["Si", 0.5, 0.5, 0.3852], ["Si", 0.6667, 0.8333, 0.3852], ["Si", 0.5, 1.0, 0.3852], ["Si", 0.6667, 0.3333, 0.3852], ["Si", 0.8333, 0.6667, 0.3852], ["Si", 0.8333, 0.1667, 0.3852], ["C", 0.1667, 0.6667, 0.3712], ["C", 0.3333, 0.0, 0.3712], ["C", 0.1667, 0.1667, 0.3712], ["C", 0.3333, 0.5, 0.3712], ["C", 0.5, 0.8333, 0.3712], ["C", 0.5, 0.3333, 0.3712], ["C", 0.6667, 0.6667, 0.3712], ["C", 0.8333, 0.0, 0.3712], ["C", 0.6667, 0.1667, 0.3712], ["C", 0.8333, 0.5, 0.3712], ["C", 0.0, 0.8333, 0.3712], ["C", 0.0, 0.3333, 0.3712], ["H", 0.1667, 0.6667, 0.3474], ["H", 0.3333, 0.0, 0.3474], ["H", 0.1667, 0.1667, 0.3474], ["H", 0.3333, 0.5, 0.3474], ["H", 0.5, 0.8333, 0.3474], ["H", 0.5, 0.3333, 0.3474], ["H", 0.6667, 0.6667, 0.3474], ["H", 0.8333, 0.0, 0.3474], ["H", 0.6667, 0.1667, 0.3474], ["H", 0.8333, 0.5, 0.3474], ["H", 0.0, 0.8333, 0.3474], ["H", 0.0, 0.3333, 0.3474], ["Si", 0.0002, 0.4964, 0.0008], ["Si", 0.1626, 0.8266, 0.9982], ["Si", 0.0002, 0.0021, 0.0004], ["Si", 0.1713, 0.3381, 0.0002], ["Si", 0.3414, 0.6678, 0.9992], ["Si", 0.3302, 0.1627, 0.9972], ["Si", 0.5002, 0.4942, 0.9995], ["Si", 0.6692, 0.8412, 0.0015], ["Si", 0.495, 0.9966, 0.9996], ["Si", 0.6692, 0.3309, 0.9985], ["Si", 0.8324, 0.67, 0.999], ["Si", 0.8361, 0.1662, 0.0052], ["C", 0.1689, 0.6635, 0.0132], ["C", 0.3287, 0.9966, 0.0128], ["C", 0.1685, 0.1692, 0.0132], ["C", 0.3375, 0.5006, 0.0142], ["C", 0.5006, 0.8355, 0.0148], ["C", 0.5006, 0.3281, 0.013], ["C", 0.6651, 0.6676, 0.0133], ["C", 0.8363, 0.0005, 0.0163], ["C", 0.665, 0.1642, 0.0141], ["C", 0.8341, 0.5009, 0.0129], ["C", 0.0001, 0.8335, 0.0134], ["C", 0.0032, 0.334, 0.0152], ["Si", 0.1673, 0.6665, 0.0555], ["Si", 0.3321, 0.9994, 0.0552], ["Si", 0.1677, 0.1673, 0.0555], ["Si", 0.3343, 0.5003, 0.0559], ["Si", 0.4996, 0.8335, 0.0562], ["Si", 0.4998, 0.3319, 0.0552], ["Si", 0.6662, 0.6666, 0.0556], ["Si", 0.8338, 1.0, 0.0572], ["Si", 0.6661, 0.1661, 0.0562], ["Si", 0.8332, 0.5005, 0.0555], ["Si", 0.0002, 0.8333, 0.0555], ["Si", 0.0008, 0.3335, 0.0568], ["C", 0.1667, 0.5, 0.0698], ["C", 0.3333, 0.8333, 0.0698], ["C", 0.1667, 1.0, 0.0698], ["C", 0.3333, 0.3333, 0.0698], ["C", 0.5, 0.6667, 0.0698], ["C", 0.5, 0.1667, 0.0698], ["C", 0.6667, 0.5, 0.0698], ["C", 0.8333, 0.8333, 0.0698], ["C", 0.6667, 1.0, 0.0698], ["C", 0.8333, 0.3333, 0.0698], ["C", 0.0, 0.6667, 0.0698], ["C", 0.0, 0.1667, 0.0698], ["Si", 0.1667, 0.5, 0.1119], ["Si", 0.3333, 0.8333, 0.1119], ["Si", 0.1667, 1.0, 0.1119], ["Si", 0.3333, 0.3333, 0.1119], ["Si", 0.5, 0.6667, 0.1119], ["Si", 0.5, 0.1667, 0.1119], ["Si", 0.6667, 0.5, 0.1119], ["Si", 0.8333, 0.8333, 0.1119], ["Si", 0.6667, 1.0, 0.1119], ["Si", 0.8333, 0.3333, 0.1119], ["Si", 0.0, 0.6667, 0.1119], ["Si", 0.0, 0.1667, 0.1119], ["C", 0.1667, 0.6667, 0.1259], ["C", 0.3333, 0.0, 0.1259], ["C", 0.1667, 0.1667, 0.1259], ["C", 0.3333, 0.5, 0.1259], ["C", 0.5, 0.8333, 0.1259], ["C", 0.5, 0.3333, 0.1259], ["C", 0.6667, 0.6667, 0.1259], ["C", 0.8333, 0.0, 0.1259], ["C", 0.6667, 0.1667, 0.1259], ["C", 0.8333, 0.5, 0.1259], ["C", 0.0, 0.8333, 0.1259], ["C", 0.0, 0.3333, 0.1259], ["Si", 0.1667, 0.6667, 0.1679], ["Si", 0.3333, 0.0, 0.1679], ["Si", 0.1667, 0.1667, 0.1679], ["Si", 0.3333, 0.5, 0.1679], ["Si", 0.5, 0.8333, 0.1679], ["Si", 0.5, 0.3333, 0.1679], ["Si", 0.6667, 0.6667, 0.1679], ["Si", 0.8333, 0.0, 0.1679], ["Si", 0.6667, 0.1667, 0.1679], ["Si", 0.8333, 0.5, 0.1679], ["Si", 0.0, 0.8333, 0.1679], ["Si", 0.0, 0.3333, 0.1679], ["C", 1.0, 0.5, 0.1818], ["C", 0.1667, 0.8333, 0.1818], ["C", 0.0, 0.0, 0.1818], ["C", 0.1667, 0.3333, 0.1818], ["C", 0.3333, 0.6667, 0.1818], ["C", 0.3333, 0.1667, 0.1818], ["C", 0.5, 0.5, 0.1818], ["C", 0.6667, 0.8333, 0.1818], ["C", 0.5, 1.0, 0.1818], ["C", 0.6667, 0.3333, 0.1818], ["C", 0.8333, 0.6667, 0.1818], ["C", 0.8333, 0.1667, 0.1818], ["Si", 1.0, 0.5, 0.2238], ["Si", 0.1667, 0.8333, 0.2238], ["Si", 0.0, 0.0, 0.2238], ["Si", 0.1667, 0.3333, 0.2238], ["Si", 0.3333, 0.6667, 0.2238], ["Si", 0.3333, 0.1667, 0.2238], ["Si", 0.5, 0.5, 0.2238], ["Si", 0.6667, 0.8333, 0.2238], ["Si", 0.5, 1.0, 0.2238], ["Si", 0.6667, 0.3333, 0.2238], ["Si", 0.8333, 0.6667, 0.2238], ["Si", 0.8333, 0.1667, 0.2238], ["C", 0.1667, 0.6667, 0.2379], ["C", 0.3333, 0.0, 0.2379], ["C", 0.1667, 0.1667, 0.2379], ["C", 0.3333, 0.5, 0.2379], ["C", 0.5, 0.8333, 0.2379], ["C", 0.5, 0.3333, 0.2379], ["C", 0.6667, 0.6667, 0.2379], ["C", 0.8333, 0.0, 0.2379], ["C", 0.6667, 0.1667, 0.2379], ["C", 0.8333, 0.5, 0.2379], ["C", 0.0, 0.8333, 0.2379], ["C", 0.0, 0.3333, 0.2379], ["H", 0.1667, 0.6667, 0.2616], ["H", 0.3333, 0.0, 0.2616], ["H", 0.1667, 0.1667, 0.2616], ["H", 0.3333, 0.5, 0.2616], ["H", 0.5, 0.8333, 0.2616], ["H", 0.5, 0.3333, 0.2616], ["H", 0.6667, 0.6667, 0.2616], ["H", 0.8333, 0.0, 0.2616], ["H", 0.6667, 0.1667, 0.2616], ["H", 0.8333, 0.5, 0.2616], ["H", 0.0, 0.8333, 0.2616], ["H", 0.0, 0.3333, 0.2616], ["O", 0.7989, 0.5437, 0.7722], ["O", 0.6347, 0.1937, 0.9032], ["La", 0.3384, 0.6229, 0.8456], ["La", 0.0184, 0.182, 0.6847], ["O", 0.0308, 0.0194, 0.7522], ["La", 0.6091, 0.6831, 0.9343], ["O", 0.1736, 0.3639, 0.9642], ["O", 0.9688, 0.6819, 0.8635], ["O", 0.4711, 0.7183, 0.8009], ["O", 0.1266, 0.8667, 0.9041], ["O", 0.5443, 0.3105, 0.761], ["O", 0.4009, 0.5923, 0.6895], ["O", 0.1578, 0.042, 0.6911], ["O", 0.8665, 0.1757, 0.6469], ["Si", 0.0848, 0.9058, 0.6688], ["O", 0.1493, 0.547, 0.9192], ["O", 0.6622, 0.8379, 0.6451], ["O", 0.7542, 0.8099, 0.7586], ["O", 0.9961, 0.968, 0.6472], ["O", 0.2328, 0.3145, 0.7169], ["Si", 0.1112, 0.9424, 0.8135], ["La", 0.3249, 0.8105, 0.9275], ["O", 0.2556, 0.763, 0.8719], ["La", 0.9243, 0.5213, 0.8198], ["La", 0.5073, 0.3025, 0.9259], ["O", 0.7866, 0.0947, 0.877], ["O", 0.8161, 0.877, 0.8986], ["O", 0.5881, 0.0997, 0.8461], ["La", 0.6465, 0.9721, 0.8084], ["O", 0.7052, 0.5434, 0.9093], ["La", 0.9356, 0.6136, 0.9262], ["O", 0.3193, 0.1578, 0.9611], ["O", 0.4893, 0.5131, 0.6437], ["O", 0.4937, 0.9972, 0.9633], ["O", 0.6405, 0.3115, 0.6449], ["La", 0.955, 0.756, 0.7437], ["Si", 0.7153, 0.3692, 0.7656], ["O", 0.8058, 0.3447, 0.7384], ["O", 0.6829, 0.8726, 0.966], ["O", 0.3562, 0.1746, 0.6444], ["Si", 0.3531, 0.5248, 0.6573], ["O", 0.618, 0.5091, 0.8184], ["La", 0.5652, 0.5739, 0.775], ["La", 0.3148, 0.1294, 0.7325], ["O", 0.053, 0.5947, 0.7411], ["O", 0.8428, 0.0832, 0.7742], ["La", 0.8194, 0.4881, 0.68], ["O", 0.9804, 0.9742, 0.8195], ["La", 0.2842, 0.757, 0.7759], ["Si", 0.1346, 0.8128, 0.8703], ["O", 0.6354, 0.8214, 0.8533], ["O", 0.5761, 0.8789, 0.9078], ["Si", 0.7072, 0.197, 0.871], ["Si", 0.8612, 0.9821, 0.7497], ["La", 0.7009, 0.6225, 0.8612], ["O", 0.0159, 0.7615, 0.6898], ["Si", 0.3553, 0.3604, 0.8722], ["O", 0.0145, 0.4135, 0.7001], ["La", 0.2234, 0.6992, 0.696], ["O", 0.1474, 0.5589, 0.8133], ["O", 0.826, 0.6745, 0.9629], ["O", 0.3653, 0.6776, 0.9635], ["O", 0.2651, 0.8739, 0.7302], ["O", 0.9888, 0.0097, 0.9649], ["O", 0.1869, 0.9425, 0.8458], ["O", 0.1496, 0.8026, 0.9623], ["O", 0.4947, 0.0263, 0.646], ["O", 0.6782, 0.3177, 0.9625], ["La", 0.727, 0.1056, 0.9404], ["O", 0.3248, 0.6519, 0.6428], ["O", 0.2383, 0.0911, 0.7972], ["O", 0.4578, 0.9856, 0.7916], ["O", 0.7354, 0.2977, 0.7959], ["O", 0.828, 0.9924, 0.7144], ["O", 0.2747, 0.27, 0.9022], ["O", 0.251, 0.352, 0.8449], ["O", 0.8039, 0.6524, 0.6463], ["O", 0.0649, 0.3565, 0.7544], ["O", 0.5007, 0.4815, 0.9634], ["O", 0.4752, 0.3128, 0.8652], ["La", 0.484, 0.2069, 0.8171], ["Si", 0.2408, 0.418, 0.7439], ["O", 0.2051, 0.3702, 0.6469], ["O", 0.4963, 0.1878, 0.6949], ["O", 0.4523, 0.5362, 0.8814], ["Si", 0.9821, 0.4231, 0.7347], ["La", 0.6714, 0.7435, 0.6879], ["La", 0.0907, 0.2085, 0.7997], ["O", 0.9704, 0.2569, 0.9267], ["O", 0.3064, 0.3741, 0.7723], ["O", 0.1771, 0.8616, 0.6455], ["O", 0.8161, 0.3589, 0.86], ["La", 0.0778, 0.0662, 0.9208], ["O", 0.7412, 0.6041, 0.7124], ["O", 0.9933, 0.4695, 0.9643], ["O", 0.3155, 0.5924, 0.7421], ["Si", 0.4922, 0.1685, 0.6601], ["Si", 0.7036, 0.9187, 0.8828], ["Si", 0.0823, 0.4106, 0.9416], ["O", 0.0724, 0.7938, 0.7957], ["O", 0.0052, 0.5282, 0.6463]]}, "structure_after_r2scan": {"lattice_angstrom": [[9.228, 5.328, 0.0], [-9.228, 5.328, 0.0], [0.0, 0.0, 44.992]], "sites_fractional": [["Si", 0.0013, 0.5063, 0.6111], ["Si", 0.1677, 0.8377, 0.6086], ["Si", 0.9952, 0.9917, 0.6099], ["Si", 0.17, 0.3392, 0.6091], ["Si", 0.3315, 0.6685, 0.6065], ["Si", 0.3349, 0.1684, 0.608], ["Si", 0.5017, 0.5037, 0.6067], ["Si", 0.6655, 0.8353, 0.6095], ["Si", 0.4999, 0.003, 0.6091], ["Si", 0.6642, 0.3302, 0.6076], ["Si", 0.825, 0.6623, 0.6104], ["Si", 0.8401, 0.169, 0.6113], ["C", 0.1663, 0.6708, 0.5951], ["C", 0.3336, 0.002, 0.5943], ["C", 0.1642, 0.166, 0.5973], ["C", 0.3337, 0.5015, 0.5935], ["C", 0.499, 0.8363, 0.5953], ["C", 0.5001, 0.3353, 0.5942], ["C", 0.6661, 0.6694, 0.5944], ["C", 0.8348, 0.0006, 0.5958], ["C", 0.6699, 0.1661, 0.5956], ["C", 0.8311, 0.4986, 0.596], ["C", 0.997, 0.8291, 0.5955], ["C", 0.0033, 0.3387, 0.5963], ["Si", 0.1661, 0.6674, 0.5532], ["Si", 0.3334, 0.9999, 0.5528], ["Si", 0.1655, 0.1662, 0.5537], ["Si", 0.333, 0.5, 0.5523], ["Si", 0.5, 0.8344, 0.5532], ["Si", 0.5003, 0.3338, 0.5526], ["Si", 0.667, 0.6674, 0.553], ["Si", 0.8338, 0.0, 0.5537], ["Si", 0.6678, 0.1663, 0.5535], ["Si", 0.8329, 0.4996, 0.5537], ["Si", 0.9988, 0.832, 0.5535], ["Si", 0.0005, 0.3345, 0.5539], ["C", 0.1667, 0.5, 0.5393], ["C", 0.3333, 0.8333, 0.5393], ["C", 0.1667, 1.0, 0.5393], ["C", 0.3333, 0.3333, 0.5393], ["C", 0.5, 0.6667, 0.5393], ["C", 0.5, 0.1667, 0.5393], ["C", 0.6667, 0.5, 0.5393], ["C", 0.8333, 0.8333, 0.5393], ["C", 0.6667, 1.0, 0.5393], ["C", 0.8333, 0.3333, 0.5393], ["C", 0.0, 0.6667, 0.5393], ["C", 0.0, 0.1667, 0.5393], ["Si", 0.1667, 0.5, 0.4972], ["Si", 0.3333, 0.8333, 0.4972], ["Si", 0.1667, 1.0, 0.4972], ["Si", 0.3333, 0.3333, 0.4972], ["Si", 0.5, 0.6667, 0.4972], ["Si", 0.5, 0.1667, 0.4972], ["Si", 0.6667, 0.5, 0.4972], ["Si", 0.8333, 0.8333, 0.4972], ["Si", 0.6667, 1.0, 0.4972], ["Si", 0.8333, 0.3333, 0.4972], ["Si", 0.0, 0.6667, 0.4972], ["Si", 0.0, 0.1667, 0.4972], ["C", 0.1667, 0.6667, 0.4831], ["C", 0.3333, 0.0, 0.4831], ["C", 0.1667, 0.1667, 0.4831], ["C", 0.3333, 0.5, 0.4831], ["C", 0.5, 0.8333, 0.4831], ["C", 0.5, 0.3333, 0.4831], ["C", 0.6667, 0.6667, 0.4831], ["C", 0.8333, 0.0, 0.4831], ["C", 0.6667, 0.1667, 0.4831], ["C", 0.8333, 0.5, 0.4831], ["C", 0.0, 0.8333, 0.4831], ["C", 0.0, 0.3333, 0.4831], ["Si", 0.1667, 0.6667, 0.4412], ["Si", 0.3333, 0.0, 0.4412], ["Si", 0.1667, 0.1667, 0.4412], ["Si", 0.3333, 0.5, 0.4412], ["Si", 0.5, 0.8333, 0.4412], ["Si", 0.5, 0.3333, 0.4412], ["Si", 0.6667, 0.6667, 0.4412], ["Si", 0.8333, 0.0, 0.4412], ["Si", 0.6667, 0.1667, 0.4412], ["Si", 0.8333, 0.5, 0.4412], ["Si", 0.0, 0.8333, 0.4412], ["Si", 0.0, 0.3333, 0.4412], ["C", 1.0, 0.5, 0.4273], ["C", 0.1667, 0.8333, 0.4273], ["C", 0.0, 0.0, 0.4273], ["C", 0.1667, 0.3333, 0.4273], ["C", 0.3333, 0.6667, 0.4273], ["C", 0.3333, 0.1667, 0.4273], ["C", 0.5, 0.5, 0.4273], ["C", 0.6667, 0.8333, 0.4273], ["C", 0.5, 1.0, 0.4273], ["C", 0.6667, 0.3333, 0.4273], ["C", 0.8333, 0.6667, 0.4273], ["C", 0.8333, 0.1667, 0.4273], ["Si", 1.0, 0.5, 0.3852], ["Si", 0.1667, 0.8333, 0.3852], ["Si", 0.0, 0.0, 0.3852], ["Si", 0.1667, 0.3333, 0.3852], ["Si", 0.3333, 0.6667, 0.3852], ["Si", 0.3333, 0.1667, 0.3852], ["Si", 0.5, 0.5, 0.3852], ["Si", 0.6667, 0.8333, 0.3852], ["Si", 0.5, 1.0, 0.3852], ["Si", 0.6667, 0.3333, 0.3852], ["Si", 0.8333, 0.6667, 0.3852], ["Si", 0.8333, 0.1667, 0.3852], ["C", 0.1667, 0.6667, 0.3712], ["C", 0.3333, 0.0, 0.3712], ["C", 0.1667, 0.1667, 0.3712], ["C", 0.3333, 0.5, 0.3712], ["C", 0.5, 0.8333, 0.3712], ["C", 0.5, 0.3333, 0.3712], ["C", 0.6667, 0.6667, 0.3712], ["C", 0.8333, 0.0, 0.3712], ["C", 0.6667, 0.1667, 0.3712], ["C", 0.8333, 0.5, 0.3712], ["C", 0.0, 0.8333, 0.3712], ["C", 0.0, 0.3333, 0.3712], ["H", 0.1667, 0.6667, 0.3474], ["H", 0.3333, 0.0, 0.3474], ["H", 0.1667, 0.1667, 0.3474], ["H", 0.3333, 0.5, 0.3474], ["H", 0.5, 0.8333, 0.3474], ["H", 0.5, 0.3333, 0.3474], ["H", 0.6667, 0.6667, 0.3474], ["H", 0.8333, 0.0, 0.3474], ["H", 0.6667, 0.1667, 0.3474], ["H", 0.8333, 0.5, 0.3474], ["H", 0.0, 0.8333, 0.3474], ["H", 0.0, 0.3333, 0.3474], ["Si", 0.9976, 0.4961, 0.0009], ["Si", 0.1606, 0.8245, 0.9981], ["Si", 0.0018, 0.0013, 0.9998], ["Si", 0.171, 0.3364, 0.0002], ["Si", 0.3392, 0.6653, 0.999], ["Si", 0.3296, 0.1617, 0.9975], ["Si", 0.498, 0.4925, 0.9996], ["Si", 0.6663, 0.8395, 0.0011], ["Si", 0.4898, 0.9917, 0.9994], ["Si", 0.6678, 0.3316, 0.998], ["Si", 0.8307, 0.6694, 0.9989], ["Si", 0.835, 0.1649, 0.0103], ["C", 0.1671, 0.6615, 0.0132], ["C", 0.3271, 0.9951, 0.013], ["C", 0.1677, 0.1683, 0.0133], ["C", 0.3356, 0.4988, 0.0143], ["C", 0.4985, 0.8334, 0.0148], ["C", 0.5002, 0.3274, 0.0131], ["C", 0.6636, 0.6671, 0.0131], ["C", 0.8358, 0.9992, 0.0158], ["C", 0.6645, 0.1626, 0.013], ["C", 0.8323, 0.5002, 0.0129], ["C", 0.999, 0.8326, 0.0134], ["C", 0.0018, 0.3328, 0.0151], ["Si", 0.167, 0.6663, 0.0553], ["Si", 0.3313, 0.9984, 0.0551], ["Si", 0.1679, 0.1672, 0.0553], ["Si", 0.3343, 0.4999, 0.0558], ["Si", 0.4986, 0.8325, 0.056], ["Si", 0.4999, 0.3323, 0.0551], ["Si", 0.6654, 0.6663, 0.0554], ["Si", 0.8339, 0.999, 0.0576], ["Si", 0.665, 0.1656, 0.0566], ["Si", 0.8328, 0.5009, 0.0553], ["Si", 0.0004, 0.8333, 0.0553], ["Si", 0.0016, 0.3341, 0.0574], ["C", 0.1667, 0.5, 0.0698], ["C", 0.3333, 0.8333, 0.0698], ["C", 0.1667, 1.0, 0.0698], ["C", 0.3333, 0.3333, 0.0698], ["C", 0.5, 0.6667, 0.0698], ["C", 0.5, 0.1667, 0.0698], ["C", 0.6667, 0.5, 0.0698], ["C", 0.8333, 0.8333, 0.0698], ["C", 0.6667, 1.0, 0.0698], ["C", 0.8333, 0.3333, 0.0698], ["C", 0.0, 0.6667, 0.0698], ["C", 0.0, 0.1667, 0.0698], ["Si", 0.1667, 0.5, 0.1119], ["Si", 0.3333, 0.8333, 0.1119], ["Si", 0.1667, 1.0, 0.1119], ["Si", 0.3333, 0.3333, 0.1119], ["Si", 0.5, 0.6667, 0.1119], ["Si", 0.5, 0.1667, 0.1119], ["Si", 0.6667, 0.5, 0.1119], ["Si", 0.8333, 0.8333, 0.1119], ["Si", 0.6667, 1.0, 0.1119], ["Si", 0.8333, 0.3333, 0.1119], ["Si", 0.0, 0.6667, 0.1119], ["Si", 0.0, 0.1667, 0.1119], ["C", 0.1667, 0.6667, 0.1259], ["C", 0.3333, 0.0, 0.1259], ["C", 0.1667, 0.1667, 0.1259], ["C", 0.3333, 0.5, 0.1259], ["C", 0.5, 0.8333, 0.1259], ["C", 0.5, 0.3333, 0.1259], ["C", 0.6667, 0.6667, 0.1259], ["C", 0.8333, 0.0, 0.1259], ["C", 0.6667, 0.1667, 0.1259], ["C", 0.8333, 0.5, 0.1259], ["C", 0.0, 0.8333, 0.1259], ["C", 0.0, 0.3333, 0.1259], ["Si", 0.1667, 0.6667, 0.1679], ["Si", 0.3333, 0.0, 0.1679], ["Si", 0.1667, 0.1667, 0.1679], ["Si", 0.3333, 0.5, 0.1679], ["Si", 0.5, 0.8333, 0.1679], ["Si", 0.5, 0.3333, 0.1679], ["Si", 0.6667, 0.6667, 0.1679], ["Si", 0.8333, 0.0, 0.1679], ["Si", 0.6667, 0.1667, 0.1679], ["Si", 0.8333, 0.5, 0.1679], ["Si", 0.0, 0.8333, 0.1679], ["Si", 0.0, 0.3333, 0.1679], ["C", 1.0, 0.5, 0.1818], ["C", 0.1667, 0.8333, 0.1818], ["C", 0.0, 0.0, 0.1818], ["C", 0.1667, 0.3333, 0.1818], ["C", 0.3333, 0.6667, 0.1818], ["C", 0.3333, 0.1667, 0.1818], ["C", 0.5, 0.5, 0.1818], ["C", 0.6667, 0.8333, 0.1818], ["C", 0.5, 1.0, 0.1818], ["C", 0.6667, 0.3333, 0.1818], ["C", 0.8333, 0.6667, 0.1818], ["C", 0.8333, 0.1667, 0.1818], ["Si", 1.0, 0.5, 0.2238], ["Si", 0.1667, 0.8333, 0.2238], ["Si", 0.0, 0.0, 0.2238], ["Si", 0.1667, 0.3333, 0.2238], ["Si", 0.3333, 0.6667, 0.2238], ["Si", 0.3333, 0.1667, 0.2238], ["Si", 0.5, 0.5, 0.2238], ["Si", 0.6667, 0.8333, 0.2238], ["Si", 0.5, 1.0, 0.2238], ["Si", 0.6667, 0.3333, 0.2238], ["Si", 0.8333, 0.6667, 0.2238], ["Si", 0.8333, 0.1667, 0.2238], ["C", 0.1667, 0.6667, 0.2379], ["C", 0.3333, 0.0, 0.2379], ["C", 0.1667, 0.1667, 0.2379], ["C", 0.3333, 0.5, 0.2379], ["C", 0.5, 0.8333, 0.2379], ["C", 0.5, 0.3333, 0.2379], ["C", 0.6667, 0.6667, 0.2379], ["C", 0.8333, 0.0, 0.2379], ["C", 0.6667, 0.1667, 0.2379], ["C", 0.8333, 0.5, 0.2379], ["C", 0.0, 0.8333, 0.2379], ["C", 0.0, 0.3333, 0.2379], ["H", 0.1667, 0.6667, 0.2616], ["H", 0.3333, 0.0, 0.2616], ["H", 0.1667, 0.1667, 0.2616], ["H", 0.3333, 0.5, 0.2616], ["H", 0.5, 0.8333, 0.2616], ["H", 0.5, 0.3333, 0.2616], ["H", 0.6667, 0.6667, 0.2616], ["H", 0.8333, 0.0, 0.2616], ["H", 0.6667, 0.1667, 0.2616], ["H", 0.8333, 0.5, 0.2616], ["H", 0.0, 0.8333, 0.2616], ["H", 0.0, 0.3333, 0.2616], ["O", 0.7895, 0.5359, 0.7726], ["O", 0.6227, 0.1891, 0.9032], ["La", 0.3282, 0.6158, 0.8445], ["La", 0.014, 0.177, 0.6843], ["O", 0.0235, 0.012, 0.7521], ["La", 0.6, 0.6805, 0.9347], ["O", 0.1699, 0.3633, 0.9643], ["O", 0.9537, 0.677, 0.8628], ["O", 0.4623, 0.7148, 0.7997], ["O", 0.1123, 0.8573, 0.904], ["O", 0.5355, 0.304, 0.761], ["O", 0.4003, 0.5882, 0.6895], ["O", 0.1538, 0.0358, 0.691], ["O", 0.8644, 0.1746, 0.6467], ["Si", 0.0805, 0.9007, 0.6686], ["O", 0.1376, 0.5372, 0.9193], ["O", 0.6592, 0.836, 0.6449], ["O", 0.7461, 0.8022, 0.7569], ["O", 0.9934, 0.9647, 0.6471], ["O", 0.2266, 0.3086, 0.7162], ["Si", 0.1041, 0.938, 0.8136], ["La", 0.3117, 0.7995, 0.9273], ["O", 0.2381, 0.7496, 0.8718], ["La", 0.9162, 0.5153, 0.8196], ["La", 0.4949, 0.2992, 0.926], ["O", 0.7737, 0.0887, 0.8779], ["O", 0.8002, 0.8695, 0.8986], ["O", 0.5776, 0.0964, 0.8461], ["La", 0.634, 0.969, 0.8071], ["O", 0.6946, 0.5386, 0.9097], ["La", 0.9229, 0.605, 0.9261], ["O", 0.3214, 0.1571, 0.9616], ["O", 0.4879, 0.5095, 0.6435], ["O", 0.4851, 0.9907, 0.9632], ["O", 0.6381, 0.3076, 0.6447], ["La", 0.9471, 0.749, 0.7435], ["Si", 0.7062, 0.3614, 0.7658], ["O", 0.7953, 0.3356, 0.7385], ["O", 0.6821, 0.8756, 0.9658], ["O", 0.3549, 0.1711, 0.6443], ["Si", 0.3523, 0.5205, 0.6574], ["O", 0.6024, 0.5005, 0.818], ["La", 0.5573, 0.5674, 0.7739], ["La", 0.3125, 0.1197, 0.7319], ["O", 0.0413, 0.5856, 0.7417], ["O", 0.8328, 0.0748, 0.7736], ["La", 0.8132, 0.4821, 0.6797], ["O", 0.9743, 0.9714, 0.8198], ["La", 0.2739, 0.7498, 0.7749], ["Si", 0.121, 0.8044, 0.87], ["O", 0.6213, 0.8156, 0.8531], ["O", 0.5618, 0.8736, 0.9079], ["Si", 0.6965, 0.1924, 0.871], ["Si", 0.8546, 0.9757, 0.7491], ["La", 0.6845, 0.6107, 0.861], ["O", 0.0062, 0.7556, 0.6894], ["Si", 0.3433, 0.3538, 0.8723], ["O", 0.0055, 0.4084, 0.7], ["La", 0.2119, 0.6854, 0.6947], ["O", 0.1364, 0.5482, 0.8127], ["O", 0.8213, 0.6717, 0.9628], ["O", 0.3634, 0.6741, 0.9633], ["O", 0.2563, 0.8637, 0.7291], ["O", 0.9891, 0.0083, 0.9645], ["O", 0.1778, 0.9366, 0.8461], ["O", 0.1457, 0.7969, 0.9624], ["O", 0.4934, 0.0228, 0.6457], ["O", 0.6746, 0.3151, 0.9621], ["La", 0.7116, 0.1023, 0.9399], ["O", 0.324, 0.6479, 0.643], ["O", 0.231, 0.0862, 0.7973], ["O", 0.4444, 0.9804, 0.791], ["O", 0.7258, 0.289, 0.7961], ["O", 0.8243, 0.9878, 0.7137], ["O", 0.2575, 0.2557, 0.9012], ["O", 0.244, 0.3456, 0.8442], ["O", 0.7997, 0.6478, 0.6461], ["O", 0.0548, 0.3459, 0.7536], ["O", 0.4961, 0.4786, 0.9636], ["O", 0.4695, 0.3133, 0.8662], ["La", 0.4731, 0.2041, 0.8172], ["Si", 0.2312, 0.4105, 0.7431], ["O", 0.2035, 0.367, 0.6468], ["O", 0.4947, 0.1818, 0.6946], ["O", 0.4357, 0.5284, 0.8826], ["Si", 0.9716, 0.4147, 0.7347], ["La", 0.6705, 0.739, 0.6872], ["La", 0.082, 0.2028, 0.7989], ["O", 0.9577, 0.2468, 0.9287], ["O", 0.2991, 0.3708, 0.7717], ["O", 0.1743, 0.8578, 0.6456], ["O", 0.8101, 0.3531, 0.8603], ["La", 0.0554, 0.0537, 0.9185], ["O", 0.7331, 0.5935, 0.7124], ["O", 0.9842, 0.4621, 0.9646], ["O", 0.3006, 0.584, 0.7405], ["Si", 0.4901, 0.1638, 0.6599], ["Si", 0.6881, 0.9116, 0.8827], ["Si", 0.073, 0.4034, 0.9421], ["O", 0.0653, 0.7899, 0.7956], ["O", 0.0054, 0.5275, 0.6466]]}, "definitions": "The barrier for holes is the channel's valence edge less the insulator's, and that for electrons is the insulator's conduction edge less the channel's. By our own rule, the glass's valence edge passes over one filled level for every 20 anions, which in oxides usually puts it 0.2 to 0.7 eV under the highest, and with nitrogen can put it further. Its conduction edge passes over up to as many empty levels that are spread over fewer than ten atoms.", "run_times": ["r²SCAN and HSE06 on the channel's crystal (8 atoms): 8 s on 16 vCPUs (Intel Xeon).", "melt, quench and vibrations of the glass with PET-MAD, 6 runs (100 atoms): 1,531 to 2,599 s each on 4 vCPUs (AMD EPYC).", "r²SCAN relaxation of the glass in the DFT code, 6 runs (100 atoms): 172 to 604 s each on 16 vCPUs (AMD EPYC, Intel Xeon).", "levels of the glass in the DFT code, once with HSE06 and twice with dielectric-dependent PBE0, 6 runs (100 atoms): 292 to 605 s each on 16 vCPUs (AMD EPYC, Intel Xeon).", "melt and quench of the insulator on the channel with PET-MAD, 10 runs (269 atoms): 635 to 2,319 s each on 16 vCPUs (AMD EPYC, Intel Xeon).", "r²SCAN relaxation of the stack in the DFT code, 10 runs (365 atoms): 213 to 415 s each on 16 vCPUs (AMD EPYC, Intel Xeon)."]}